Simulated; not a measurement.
{"formula": "CuMnO2", "space_group": "C2/m", "property": "relaxed structure and ground state", "method": {"name": "RPBE", "program": "dft", "in_general": "The crystal is relaxed with density functional theory in a plane-wave PAW code, using RPBE, a GGA functional, with spin. DFT starts from a learned potential's guess (PET-MAD or PET-OMat) where that lies near the starting structure, and from the starting structure too where the guess goes far. A few collinear magnetic orders are tried wherever a moment survives, and the relaxation keeps the starting symmetry unless such an order lowers it. All this is at 0 K, for perfectly ordered crystals, without zero-point energy, spin–orbit coupling, a Hubbard U or long-range dispersion forces."}, "values": {"volume_Å3_per_atom": 12.42, "density_g_per_cm3": 5.03, "formation_energy_eV_per_atom": -1.138, "band_gap_eV": 0.8, "least_direct_gap_eV": 1.07, "magnetic_order": "antiferromagnetic", "net_spin_moment_μB_per_formula_unit": 0.0, "largest_atomic_spin_moment_μB": 3.18}, "structure": {"cell": {"a": 5.894, "b": 2.91, "c": 5.959, "beta": 103.55}, "sites": [["Cu", "2a", 0, 0, 0], ["Mn", "2d", 0, 0.5, 0.5], ["O", "4i", 0.0876, 0, 0.3208]], "relaxed_in": "RPBE", "starting_structure": "a calculated one from the Materials Project", "before_relaxation": {"space_group": "C2/m", "cell": {"a": 5.575, "b": 2.893, "c": 5.875, "beta": 103.97}, "sites": [["Cu", "2a", 0, 0, 0], ["Mn", "2d", 0, 0.5, 0.5], ["O", "4i", 0.095, 0, 0.32]]}}, "notes_on_the_results": {"notes": ["Relaxed CuMnO₂: space group C2/m, 4 atoms in the primitive cell, 12.42 Å³ per atom, 5.03 g/cm³", "Neighbours: Cu has 2 O at 1.86 Å (180° apart) and 2 Cu at 2.91 Å. Mn has 6 O (4 at 1.94 and 2 at 2.42 Å) [MnO₆ octahedron, uneven bonds, angles 83 to 97°]. O has 1 Cu at 1.86 Å and 3 Mn (2 at 1.94 and 1 at 2.42 Å). The shortest Mn–Mn distance is 2.91 Å and Cu–Mn 3.32 Å.", "The strongest bonds, judged by their lengths, form a three-dimensional network, which would be layers without the Mn–O bonds of 2.42 Å or more.", "Formation energy: −1.138 eV per atom, from fcc Cu (space group Fm-3m), α-Mn (space group I-43m, taken as ferrimagnetic, unlike the real metal) and O₂ molecules.", "Magnetism: antiferromagnetic, with no net moment. Spins are opposed in all of the Mn–Mn pairs at 2.91 Å and in half at 3.29 Å. The spins form alternating (110) layers, 2.6 Å apart. The moments within atomic spheres, whose radii are about 0.4 of each atom's shortest bond and so grow with it, are Mn ±3.18, O ±0.03 μB.", "This is the lowest state found from ten collinear starts. On the structure relaxed from parallel spins, rougher runs with fewer k-points give the states these energies in meV per Mn, by the share of Mn–Mn pairs that are opposed: this order (all at 2.94 Å, half at 3.29 Å, none at 5.87 Å, all at 5.89 Å and none at 5.94 Å), −62; all at 2.94 Å, half at 3.29 Å, none at 5.87 Å, all at 5.89 Å and all at 5.94 Å, −62; all at 2.94 Å, half at 3.29 Å, none at 5.87 Å, none at 5.89 Å and none at 5.94 Å, −61; half at 2.94 Å, 3/4 at 3.29 Å, all at 5.87 Å, half at 5.89 Å and none at 5.94 Å, −41; parallel, 0. With each relaxed and with the full k-points, this state lies 66 meV per Mn below parallel spins. The list leaves out further states, from −32 up.", "This order strains the crystal by up to 0.2%, which is averaged out in the structure above.", "Band gap (RPBE): 0.80 eV, indirect. The least direct gap is 1.07 eV. That is in the zone of the magnetic cell, which is twice as large as the crystal's primitive cell and folds its bands."]}, "run_times": {"this_calculation": ["RPBE single point, 17 runs (spin-polarised): from 5 s (4 atoms, 288 k-points, light settings) to 14 s (16 atoms, 72 k-points, light settings) on 4 vCPUs (AMD EPYC), summing to 2.2 min.", "RPBE single point, 2 runs (spin-polarised): 6 s (16 atoms, 96 k-points, light settings) and 9 s (8 atoms, 400 k-points) on 16 vCPUs.", "RPBE relaxation, 2 runs (spin-polarised): 7 s (4 atoms, 768 k-points, 7 steps) and 7 s (8 atoms, 192 k-points, 6 steps) on 16 vCPUs (AMD EPYC).", "RPBE single point with band energies, 3 runs (8 atoms, 400 k-points, spin-polarised): from 11 s (bands at 52 k-points) to 29 s (bands at 595 k-points) on 16 vCPUs, summing to 54 s.", "Together these used 31 vCPU-minutes."]}}